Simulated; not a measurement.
{"formula": "Be2Si2As3P", "space_group": "C2", "property": "point defect", "of": {"defect": "P on As's site", "site": ["As", "4c", 0.25, 0.2577, 0.7682]}, "method": {"name": "HSE06 supercell at one k-point, with the atoms held where r²SCAN left them after a search in PBEsol, and corrected for its size", "program": "VASP 6.6.1, with our DFT code for the band gap and the permittivities, and pydefect 0.10.1 for the correction", "known_error": "This sort of defect wasn't checked systematically, but donors' levels deeper than 0.1 eV were 0.3 eV from measured ones on average, and anion vacancies' 0.5 eV."}, "notes": ["VASP then ran HSE06 on one of the defect's structures and on the perfect cell, with the atoms held. Those are the states that were stable in r²SCAN or might become so, and the hybrid hasn't tested any other charge. The valence-band top is the perfect cell's highest level, moved by r²SCAN's step from its k-point to the true top, and the gap of 1.6 eV is HSE06's by our DFT code.", "An electron that might trap itself beside it wasn't sought. Only the nearest neighbours are listed, so longer bonds may be left out.", "The remaining notes are on the crystal's structure and ground state.", "The gap in r²SCAN is typically 20 to 30% too narrow, by our tests."], "values": {"host_band_gap_eV": 1.6, "stable_charges": [0], "transition_levels": []}, "structure": {"cell": {"a": 11.766, "b": 5.283, "c": 5.275, "beta": 116.52}, "sites": [["Be", "4c", 0.1219, 0, 0.8638], ["Si", "4c", 0.1232, 0.5138, 0.379], ["As", "2a", 0, 0.2419, 0], ["As", "4c", 0.25, 0.2577, 0.7682], ["P", "2b", 0, 0.7697, 0.5]], "relaxed_in": "r²SCAN", "starting_structure": "a calculated one from the Open Quantum Materials Database"}, "ground_state": {"method": "r²SCAN", "program": "our DFT code", "energy_above_hull_meV_per_atom": 4, "magnetic_order": "none"}, "notes_on_the_results": {"notes": ["Charges from +2 to −2 were calculated, in a supercell of 48 atoms whose images lie 9.9 Å apart. There, at one mean-value k-point, away from Γ, VASP relaxed 16 defect structures with PBEsol, and then, with r²SCAN, the best at each charge that the defect held. A relaxation stops, often at its first step in the second functional, once it is predicted to gain under 4 meV more in the first or 8 meV in the second, and that gain is counted. One that runs out of steps may have up to 50 meV left. The size correction (after Kumagai and Oba) uses a static permittivity of 10.3 to 10.7 by axis. Of two sites it is on the one that is lowest at a charge of 0, by 0.04 eV in PBEsol. Its other charges were started only there, and on another site its levels may differ.", "The defect is neutral at every Fermi level, with no level found in the gap. No positive state was found to be stable in the gap. No negative state was found to be stable in the gap.", "Counting from the valence-band top, the study from r²SCAN's energies, in the same gap, has no level in the gap.", "At a charge of 0, it has 2 Be at 2.19 Å and 2 Si at 2.27 Å, where As had 2 Be at 2.25 Å and 2 Si at 2.35 Å."]}, "run_times": {"this_property": ["Our DFT code, r²SCAN single point (8 atoms, 60 k-points): 9 s on 4 vCPUs (AMD EPYC).", "Our DFT code, HSE06 single point with band energies, 2 runs (8 atoms, 5×5×5 k-mesh, bands at 1 k-point): 63 to 67 s each on 16 vCPUs (AMD EPYC).", "Our DFT code, r²SCAN single point with band energies (8 atoms, 128 k-points, bands at 4 k-points): 13 s on 4 vCPUs (AMD EPYC).", "Our DFT code, r²SCAN DFPT Γ-point phonons, permittivity and Born charges with their ground state (8 atoms, 147 k-points, 9×9×9 k-mesh for the density and further k-points of its own for the field's response): 96 s on 16 vCPUs (AMD EPYC).", "pydefect, finite-size charge corrections, 12 runs: 2 to 3 s each on 4 vCPUs, summing to 32 s.", "Its runs, timed or not, include those on the perfect crystal, and the semilocal search for the defect's structures."]}}